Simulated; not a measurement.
{"formula": "CsNa2HgF6", "space_group": "C2/m", "property": "band gap", "method": {"name": "HSE06, without phonons or spin–orbit coupling, but for the values that name the coupling", "program": "dft", "known_error": "We have no test on such magnets, and in our tests on 44 magnetic insulators of 3d metals HSE06 missed the measured gap by 0.7 eV on average."}, "notes": ["Whether the gap is direct is judged in the zone of the magnetic cell, which is twice as large as the crystal's primitive cell and folds its bands.", "That is with the moments along c, and is only an estimate, since a magnet's band edges may be other states in the two methods.", "The remaining notes are on the crystal's structure and ground state.", "r²SCAN can choose the wrong magnetic order, or give one to a crystal that really has none."], "caution": "The crystal's structure or ground state is in some doubt; see the notes after the results.", "values": {"band_gap_eV": 1.73, "gap_type": "indirect, but nearly direct", "least_direct_gap_eV": 1.74, "band_gap_with_spin_orbit_eV": 1.76, "sizes_of_the_largest_moments_within_atomic_spheres_μB": {"Hg": 0.36, "F": 0.17}}, "structure": {"cell": {"a": 7.42, "b": 8.481, "c": 5.288, "beta": 107.12}, "sites": [["Cs", "2a", 0, 0, 0], ["Na", "4f", 0.25, 0.25, 0.5], ["Hg", "2b", 0, 0.5, 0], ["F", "4i", 0.2249, 0, 0.6187], ["F", "8j", 0.0804, 0.318, 0.7887]], "relaxed_in": "r²SCAN", "starting_structure": "a calculated one from the Alexandria database"}, "ground_state": {"method": "r²SCAN", "program": "dft", "energy_above_hull_meV_per_atom": 67, "band_gap_eV": 0.56, "band_gap_with_spin_orbit_eV": 0.59, "magnetic_order": "antiferromagnetic", "kind_of_order_is_decided_in_this_method": false}, "notes_on_the_results": {"notes": ["The gap with spin–orbit coupling is HSE06's, plus the 0.03 eV that the coupling adds to the gap in r²SCAN on this structure.", "The remaining notes are on the crystal's structure and ground state.", "The magnetic order is undecided, since the lowest states are too close to rank with confidence.", "The gap depends on the order: in r²SCAN and on the same k-points, another state, with a net moment of 1.0 μB per formula unit, has a gap that is 0.11 eV narrower."]}, "run_times": {"this_property": ["HSE06 single point with band energies (20 atoms, 30 k-points, bands at 7 k-points, spin-polarised): 74 s on 16 vCPUs (Intel Xeon)."]}}